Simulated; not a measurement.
{"subject": "Diffusion of N along the Σ5 (310)[001] symmetric tilt boundary of Ag (fcc)", "series": ["Solutes and the host's own atoms diffusing along the Σ5 (310)[001] symmetric tilt boundary of Ag (fcc), in which the moving element changes", "Diffusion of N along grain boundaries of Ag (fcc), in which the boundary changes", "Diffusion of N along the Σ5 (310)[001] symmetric tilt boundary of metals, in which the host changes"], "method": "Plane-wave PAW r²SCAN, at a cutoff of 510 eV, with no spin–orbit coupling, zero-point energy, tunnelling or entropy. The periodic cell has 160 sites and one defect, 10.5 Å from its images. Its size is fixed, as are the atoms at its second boundary, 13.4 Å away. The perfect crystal's cell has 108 sites, and meshes that are about as dense. A learned potential proposed the defect's forms and the hops between them, some of several atoms at once, within about 4.5 Å of the boundary. An optimiser of ours then relaxed on r²SCAN's forces the forms that might be lowest, and the forms and saddles of the lowest routes, aiming at 0.03 eV/Å, on 4 k-points and with a Gaussian smearing of 0.25 eV. Those runs had no spin. Hops in which atoms pass from site to site in a ring round the cell were left out. Each relaxed hop was traced from end to end, in steps that move no atom by more than about 1 Å, so a short one may have no points but its ends and its top. No frequencies were calculated. Each energy is a single point on 19 k-points, with a search for lower electronic states, extrapolated from a smearing of 0.15 eV. There the program solves a few k-points and interpolates to the rest, and the search's trials take a coarser mesh. The other methods are such single points on r²SCAN's deciding structures, on 19 k-points, scaled to their own volume of Ag: PBEsol (480 eV, lengths × 0.9869) and RPBE (480 eV, lengths × 1.0255). Lengths, charges and moments are r²SCAN's. A route is a chain of hops that carries N on without end, at least partly along the named direction, and its migration barrier is its highest point over that defect's lowest form. Each activation energy counts from the lowest state in its own cell, so where the boundary binds the mover it can have a higher one than the crystal and still carry more. An activation energy adds the cost of forming that defect from the lowest state of N in the same cell, with the host's atoms taken from or given to the perfect crystal. N was made to travel only as an interstitial.", "known_errors": "In random cases without a gap, a second search, twice as hard and on another potential, changed the easiest direction's value by 0.03 eV on average (2% of the mean value), and by over 0.1 eV in 4 of 32, and the other direction's by 0.02 eV on average (1% of the mean value), and by over 0.1 eV in 3 of 32. In tests, mostly of metals' grain boundaries, a new search in a cell of about twice the area changed the easiest direction's value by 0.15 eV on average (8% of the mean value), and by over 0.1 eV in 7 of 12, and the other direction's by 0.13 eV on average (6% of the mean value), and by over 0.1 eV in 3 of 11. One ordered boundary or interface at 0 K isn't a real one, which is more disordered and has many routes.", "lab_check": "This sort missed its lab check, of activation energies in metals. Differences between guests in one metal were off by 0.41 eV, or 148% of their measured size. Differences between metals' self-diffusion were off by 0.50 eV, or 54% of their measured size. Most guests' measurements are of the triple product, which includes segregation, and were compared with the route's top over the guest in the perfect crystal. The median of three of our higher-energy boundaries stood for a polycrystal. Each was taken in its easiest direction, though a real polycrystal needs the harder ones too.", "clean_boundary": {"method": "r²SCAN", "crystal": "fcc", "sigma": 5, "disorientation_deg": 36.87, "energy_J_m2": 0.552, "excess_volume_A": 0.39, "work_of_separation_J_m2": 1.64, "roomiest_hole_radius_A": 2.33, "roomiest_hole_radius_in_the_bulk_A": 2.05, "repeat_in_coincidence_cells": 1, "found_by": "A search of 2,665 trials on interatomic potentials, ranked by the learned PET-MAD, varied the grains' slide, the boundary's number of atoms and its repeat, at the crystal's composition. r²SCAN relaxed the lowest candidates, and this is the lowest of those that ended soundly, or the simplest that ties with it."}, "in_the_perfect_crystal": [{"defect": "N on a site", "searched": {"PET-MAD": {"starts": 5, "forms": 1}, "r²SCAN": {"forms": 1}}, "forms": [{"form": "A", "N": {"neighbours_A": {"Ag": [2.17, 2.17, 2.17, 2.17, 2.27]}, "next_atom_beyond_those_A": 3.43, "Voronoi_volume_A3": 14.5, "from_the_nearest_Ag_site_A": 1.85, "Bader_charge_e": -0.98}, "over_the_lowest_form_eV": {"r²SCAN": 0.0}}], "lowest_form_over_the_lowest_state_of_N_here_eV": {"r²SCAN": 0.69, "PBEsol": 0.73, "RPBE": 0.52}}, {"defect": "N as an interstitial", "searched": {"PET-MAD": {"starts": 23, "forms": 2, "paths": 7}, "r²SCAN": {"forms": 2, "paths": 1, "further_tops_looked_at": 1}}, "forms": [{"form": "A", "N": {"neighbours_A": {"Ag": [2.2, 2.2, 2.2, 2.2, 2.2, 2.21]}, "next_atom_beyond_those_A": 3.58, "Voronoi_volume_A3": 10.7, "Bader_charge_e": -1.04}, "over_the_lowest_form_eV": {"r²SCAN": 0.0}}, {"form": "B", "N": {"neighbours_A": {"Ag": [2.07, 2.07, 2.07, 2.08]}, "next_atom_beyond_those_A": 3.4, "Voronoi_volume_A3": 13.0, "Bader_charge_e": -0.96}, "over_the_lowest_form_eV": {"r²SCAN": 0.61}}], "lowest_form_over_the_lowest_state_of_N_here_eV": {"r²SCAN": 0.0, "PBEsol": 0.0, "RPBE": 0.0}, "main_hops": [{"hop": 1, "between_forms": ["B", "A"], "atoms_that_move_A": [["N", 1.75]], "N_at_the_top": {"neighbours_A": {"Ag": [2.06, 2.06, 2.06, 2.23]}, "next_atom_beyond_those_A": 2.97, "Voronoi_volume_A3": 12.6, "Bader_charge_e": -0.97}, "top_over_its_two_ends_eV": {"r²SCAN": [0.03, 0.63]}, "top_over_the_lowest_form_eV": {"r²SCAN": 0.63}}], "lowest_route_in_any_direction": {"hops_in_a_repeat": 2, "repeat_A": 2.9, "highest_hop": 1, "migration_barrier_eV": {"r²SCAN": 0.63, "PBEsol": 0.66, "RPBE": 0.5}}}], "at_the_boundary": [{"defect": "N on a site", "searched": {"PET-MAD": {"starts": 24, "forms": 9}, "r²SCAN": {"forms": 2}}, "forms": [{"form": "A", "N": {"height_A": 0.01, "neighbours_A": {"Ag": [2.2, 2.22, 2.24, 2.24, 2.34, 2.42]}, "next_atom_beyond_those_A": 3.78, "Voronoi_volume_A3": 12.7, "from_the_nearest_Ag_site_A": 2.01, "Bader_charge_e": -1.03}, "over_the_lowest_form_eV": {"r²SCAN": 0.0}}], "lowest_form_over_the_lowest_state_of_N_here_eV": {"r²SCAN": 0.48, "PBEsol": 0.51, "RPBE": 0.32}}, {"defect": "N as an interstitial", "searched": {"PET-MAD": {"starts": 66, "forms": 17, "paths": 159}, "r²SCAN": {"forms": 6, "paths": 5, "further_tops_looked_at": 16}}, "forms": [{"form": "A", "N": {"height_A": 0.09, "neighbours_A": {"Ag": [2.24, 2.26, 2.26, 2.28, 2.29, 2.46, 2.67]}, "next_atom_beyond_those_A": 3.85, "Voronoi_volume_A3": 11.6, "Bader_charge_e": -1.04}, "over_the_lowest_form_eV": {"r²SCAN": 0.0}}, {"form": "B", "N": {"height_A": 0.0, "neighbours_A": {"Ag": [2.3, 2.41, 2.42, 2.43, 2.43, 2.43, 2.45]}, "next_atom_beyond_those_A": 3.17, "Voronoi_volume_A3": 12.6, "Bader_charge_e": -0.99}, "over_the_lowest_form_eV": {"r²SCAN": 0.15}}, {"form": "C", "N": {"height_A": 1.66, "neighbours_A": {"Ag": [2.19, 2.27, 2.28, 2.29, 2.29]}, "next_atom_beyond_those_A": 2.94, "Voronoi_volume_A3": 12.6, "Bader_charge_e": -0.99}, "over_the_lowest_form_eV": {"r²SCAN": 0.22}}, {"form": "D", "N": {"height_A": 0.0, "neighbours_A": {"Ag": [2.16, 2.19, 2.19, 2.2, 2.21]}, "next_atom_beyond_those_A": 3.34, "Voronoi_volume_A3": 12.8, "Bader_charge_e": -0.99}, "over_the_lowest_form_eV": {"r²SCAN": 0.39}}], "lowest_form_over_the_lowest_state_of_N_here_eV": {"r²SCAN": 0.0, "PBEsol": 0.0, "RPBE": 0.0}, "main_hops": [{"hop": 1, "between_forms": ["A", "C"], "atoms_that_move_A": [["N", 2.66]], "N_at_the_top": {"height_A": 0.97, "neighbours_A": {"Ag": [2.12, 2.15, 2.15, 2.34, 2.56]}, "next_atom_beyond_those_A": 3.0, "Voronoi_volume_A3": 13.4, "Bader_charge_e": -0.98}, "top_over_its_two_ends_eV": {"r²SCAN": [0.4, 0.18]}, "top_over_the_lowest_form_eV": {"r²SCAN": 0.4}}, {"hop": 2, "between_forms": ["B", "C"], "atoms_that_move_A": [["N", 3.19]], "N_at_the_top": {"height_A": 1.23, "neighbours_A": {"Ag": [2.12, 2.15, 2.22, 2.24]}, "next_atom_beyond_those_A": 2.84, "Voronoi_volume_A3": 13.9, "Bader_charge_e": -0.96}, "top_over_its_two_ends_eV": {"r²SCAN": [0.29, 0.22]}, "top_over_the_lowest_form_eV": {"r²SCAN": 0.44}}, {"hop": 3, "between_forms": ["C", "D"], "atoms_that_move_A": [["N", 1.98]], "N_at_the_top": {"height_A": 0.61, "neighbours_A": {"Ag": [2.13, 2.13, 2.23, 2.24]}, "next_atom_beyond_those_A": 2.77, "Voronoi_volume_A3": 12.9, "Bader_charge_e": -0.99}, "top_over_its_two_ends_eV": {"r²SCAN": [0.3, 0.13]}, "top_over_the_lowest_form_eV": {"r²SCAN": 0.52}}, {"hop": 4, "between_forms": ["B", "D"], "atoms_that_move_A": [["N", 2.69]], "N_at_the_top": {"height_A": 0.01, "neighbours_A": {"Ag": [2.1, 2.1, 2.19, 2.2]}, "next_atom_beyond_those_A": 2.8, "Voronoi_volume_A3": 13.3, "Bader_charge_e": -0.97}, "top_over_its_two_ends_eV": {"r²SCAN": [0.61, 0.37]}, "top_over_the_lowest_form_eV": {"r²SCAN": 0.76}}], "lowest_route_along_[001]": {"hops_in_a_repeat": 2, "repeat_A": {"[001]": 4.11, "[1-30]": 0.0}, "highest_hop": 1, "migration_barrier_eV": {"r²SCAN": 0.4, "PBEsol": 0.38, "RPBE": 0.32}}, "lowest_route_along_[1-30]": {"hops_in_a_repeat": 3, "repeat_A": {"[001]": 0.0, "[1-30]": 6.49}, "highest_hop": 4, "migration_barrier_eV": {"r²SCAN": 0.76, "PBEsol": 0.75, "RPBE": 0.61}}}], "result": {"in the perfect crystal": {"carried_in_r²SCAN_by": "N as an interstitial", "activation_energy_eV": {"r²SCAN": 0.63, "PBEsol": 0.66, "RPBE": 0.5}}, "along [001]": {"carried_in_r²SCAN_by": "N as an interstitial", "activation_energy_eV": {"r²SCAN": 0.4, "PBEsol": 0.38, "RPBE": 0.32}}, "along [1-30]": {"carried_in_r²SCAN_by": "N as an interstitial", "activation_energy_eV": {"r²SCAN": 0.76, "PBEsol": 0.75, "RPBE": 0.61}}, "segregation_energy_eV_negative_if_bound": {"r²SCAN": -0.61, "PBEsol": -0.7, "RPBE": -0.48}, "easiest_top_over_the_lowest_state_in_the_perfect_crystal_eV": {"r²SCAN": -0.21, "PBEsol": -0.32, "RPBE": -0.16}, "easiest_direction_less_the_perfect_crystal_eV": {"r²SCAN": -0.23, "PBEsol": -0.28, "RPBE": -0.18}, "agreement": "The methods agree on the sign. In r²SCAN, PBEsol and RPBE the activation energy is lower along the boundary. They span 0.10 eV, or 36% of the largest.", "with_the_segregation_energy_counted": {"about": "That difference plus the segregation energy is the change in the activation energy of the flux of N, while it's dilute and in equilibrium with the perfect crystal. A strongly bound one soon fills its sites, and then gains less.", "easiest_direction_less_the_perfect_crystal_eV": {"r²SCAN": -0.84, "PBEsol": -0.98, "RPBE": -0.66}, "agreement": "The methods agree on the sign. In r²SCAN, PBEsol and RPBE that flux has a lower activation energy along the boundary. They span 0.32 eV, or 33% of the largest."}, "log10_rates": {"about": "The common logarithm of (kT/h) exp(−E/kT), per second, with that activation energy as E. The prefactor is assumed, and entropies and correlation are left out, so it may be off by a few powers of ten.", "at_100_C": {"easiest direction": {"r²SCAN": 7.5, "PBEsol": 7.8, "RPBE": 8.6, "spread": 1.1}, "perfect crystal": {"r²SCAN": 4.4, "PBEsol": 4.0, "RPBE": 6.1, "spread": 2.1}}, "at_400_C": {"easiest direction": {"r²SCAN": 10.2, "PBEsol": 10.3, "RPBE": 10.8, "spread": 0.6}, "perfect crystal": {"r²SCAN": 8.4, "PBEsol": 8.2, "RPBE": 9.4, "spread": 1.2}}}}, "structures": {"of": "N as an interstitial, at the boundary, relaxed in r²SCAN", "cell_A": [[8.2101, 6.4907, 0.0], [-8.2101, 6.4907, 0.0], [0.0, 0.0, 26.7494]], "boundary_at_z_A": 13.37, "symbols": "Ag Ag Ag Ag Ag Ag Ag Ag Ag Ag Ag Ag Ag Ag Ag Ag Ag Ag Ag Ag Ag Ag Ag Ag Ag Ag Ag Ag Ag Ag Ag Ag Ag Ag Ag Ag Ag Ag Ag Ag Ag Ag Ag Ag Ag Ag Ag Ag Ag Ag Ag Ag Ag Ag Ag Ag Ag Ag Ag Ag Ag Ag Ag Ag Ag Ag Ag Ag Ag Ag Ag Ag Ag Ag Ag Ag Ag Ag Ag Ag Ag Ag Ag Ag Ag Ag Ag Ag Ag Ag Ag Ag Ag Ag Ag Ag Ag Ag Ag Ag Ag Ag Ag Ag Ag Ag Ag Ag Ag Ag Ag Ag Ag Ag Ag Ag Ag Ag Ag Ag Ag Ag Ag Ag Ag Ag Ag Ag Ag Ag Ag Ag Ag Ag Ag Ag Ag Ag Ag Ag Ag Ag Ag Ag Ag Ag Ag Ag Ag Ag Ag Ag Ag Ag Ag Ag Ag Ag Ag Ag N", "lowest_form_A": [[-3.08, 10.75, 0.0], [-1.03, 8.63, 0.0], [-3.08, 6.84, 1.32], [-1.03, 11.35, 1.8], [-1.03, 11.35, 24.95], [-3.08, 6.84, 25.42], [1.03, 4.26, 0.0], [3.08, 2.14, 0.0], [1.03, 0.36, 1.32], [3.08, 4.86, 1.8], [3.08, 4.86, 24.95], [1.03, 0.36, 25.42], [1.03, 10.75, 0.0], [3.08, 8.63, 0.0], [1.03, 6.84, 1.32], [3.08, 11.35, 1.8], [3.08, 11.35, 24.95], [1.03, 6.84, 25.42], [5.13, 10.75, 0.0], [7.18, 8.63, 0.0], [5.13, 6.84, 1.32], [7.18, 11.35, 1.8], [7.18, 11.35, 24.95], [5.13, 6.84, 25.42], [-3.08, 9.4, 2.42], [-1.03, 7.5, 3.12], [-3.08, 11.98, 3.78], [-1.03, 10.06, 4.4], [-3.08, 8.12, 5.05], [-1.03, 12.66, 5.72], [-3.08, 10.71, 6.36], [-1.03, 8.76, 7.0], [-3.08, 6.81, 7.65], [-1.03, 11.36, 8.32], [-3.09, 9.41, 8.96], [-1.03, 7.49, 9.58], [-3.08, 11.99, 10.22], [-1.04, 10.07, 10.95], [-3.07, 8.1, 11.56], [-1.03, 12.63, 12.04], [-0.99, 8.68, 13.37], [-2.88, 10.79, 13.46], [-1.0, 12.62, 14.71], [-3.07, 8.1, 15.2], [-1.02, 10.06, 15.8], [-3.07, 11.97, 16.51], [-1.03, 7.48, 17.17], [-3.08, 9.4, 17.79], [-1.03, 11.35, 18.43], [-3.08, 6.81, 19.1], [-1.03, 8.76, 19.75], [-3.08, 10.7, 20.39], [-1.03, 12.65, 21.04], [-3.08, 8.11, 21.7], [-1.03, 10.06, 22.34], [-3.08, 11.98, 22.97], [-1.03, 7.49, 23.63], [-3.08, 9.4, 24.33], [1.03, 2.91, 2.42], [3.08, 1.0, 3.12], [1.03, 5.49, 3.78], [3.08, 3.57, 4.41], [1.03, 1.63, 5.04], [3.08, 6.17, 5.72], [1.03, 4.22, 6.36], [3.08, 2.27, 7.0], [1.03, 0.32, 7.65], [3.08, 4.86, 8.32], [1.03, 2.92, 8.96], [3.08, 1.0, 9.6], [1.02, 5.5, 10.22], [3.08, 3.58, 10.96], [1.01, 1.61, 11.56], [3.08, 6.23, 12.0], [3.08, 2.12, 13.38], [0.83, 4.31, 13.46], [3.07, 6.17, 14.72], [1.01, 1.61, 15.2], [3.07, 3.56, 15.82], [1.01, 5.48, 16.51], [3.08, 0.99, 17.16], [1.02, 2.91, 17.8], [3.08, 4.86, 18.42], [1.03, 0.32, 19.1], [3.08, 2.27, 19.75], [1.03, 4.21, 20.39], [3.08, 6.16, 21.03], [1.02, 1.62, 21.7], [3.08, 3.57, 22.34], [1.03, 5.49, 22.97], [3.08, 1.0, 23.63], [1.03, 2.91, 24.33], [1.02, 9.4, 2.42], [3.08, 7.5, 3.12], [1.02, 11.98, 3.78], [3.08, 10.06, 4.4], [1.02, 8.12, 5.04], [3.08, 12.65, 5.72], [1.02, 10.71, 6.36], [3.08, 8.77, 6.99], [1.02, 6.82, 7.63], [3.08, 11.36, 8.32], [1.02, 9.42, 8.94], [3.08, 7.5, 9.55], [1.02, 11.96, 10.24], [3.08, 10.07, 10.93], [1.03, 8.15, 11.54], [3.08, 12.6, 12.05], [3.08, 8.78, 13.37], [1.0, 10.83, 13.37], [3.08, 12.6, 14.7], [1.04, 8.12, 15.2], [3.08, 10.06, 15.82], [1.03, 11.96, 16.52], [3.08, 7.48, 17.17], [1.02, 9.4, 17.8], [3.08, 11.35, 18.44], [1.03, 6.81, 19.1], [3.08, 8.76, 19.75], [1.03, 10.7, 20.39], [3.08, 12.65, 21.04], [1.03, 8.11, 21.71], [3.08, 10.06, 22.34], [1.03, 11.98, 22.97], [3.08, 7.49, 23.63], [1.03, 9.4, 24.33], [5.13, 9.4, 2.42], [7.18, 7.5, 3.12], [5.13, 11.98, 3.78], [7.19, 10.06, 4.4], [5.13, 8.12, 5.04], [7.18, 12.66, 5.71], [5.13, 10.71, 6.36], [7.19, 8.76, 7.0], [5.13, 6.82, 7.64], [7.19, 11.36, 8.32], [5.14, 9.42, 8.94], [7.18, 7.49, 9.58], [5.13, 11.96, 10.24], [7.19, 10.07, 10.95], [5.12, 8.15, 11.54], [7.19, 12.62, 12.04], [7.15, 8.68, 13.37], [5.15, 10.83, 13.37], [7.16, 12.62, 14.71], [5.12, 8.12, 15.2], [7.17, 10.06, 15.8], [5.12, 11.96, 16.51], [7.18, 7.48, 17.17], [5.13, 9.4, 17.8], [7.18, 11.35, 18.43], [5.13, 6.81, 19.1], [7.18, 8.76, 19.75], [5.13, 10.7, 20.39], [7.18, 12.65, 21.04], [5.13, 8.11, 21.71], [7.18, 10.06, 22.34], [5.13, 11.98, 22.97], [7.18, 7.49, 23.63], [5.13, 9.4, 24.33], [3.08, 4.39, 13.28]], "top_of_the_easiest_route_A": [[-3.08, 10.75, 0.0], [-1.03, 8.63, 0.0], [-3.08, 6.84, 1.32], [-1.03, 11.35, 1.8], [-1.03, 11.35, 24.95], [-3.08, 6.84, 25.42], [1.03, 4.26, 0.0], [3.08, 2.14, 0.0], [1.03, 0.36, 1.32], [3.08, 4.86, 1.8], [3.08, 4.86, 24.95], [1.03, 0.36, 25.42], [1.03, 10.75, 0.0], [3.08, 8.63, 0.0], [1.03, 6.84, 1.32], [3.08, 11.35, 1.8], [3.08, 11.35, 24.95], [1.03, 6.84, 25.42], [5.13, 10.75, 0.0], [7.18, 8.63, 0.0], [5.13, 6.84, 1.32], [7.18, 11.35, 1.8], [7.18, 11.35, 24.95], [5.13, 6.84, 25.42], [-3.07, 9.4, 2.42], [-1.02, 7.48, 3.12], [-3.07, 11.98, 3.77], [-1.01, 10.05, 4.4], [-3.06, 8.09, 5.05], [-1.0, 12.64, 5.7], [-3.05, 10.68, 6.34], [-0.98, 8.72, 6.99], [-3.04, 6.75, 7.64], [-0.98, 11.32, 8.28], [-2.99, 9.33, 8.9], [-0.97, 7.42, 9.62], [-3.01, 11.96, 10.14], [-1.02, 10.04, 10.93], [-3.06, 8.05, 11.61], [-1.06, 12.6, 12.04], [-1.0, 8.74, 13.37], [-2.98, 10.85, 13.55], [-1.02, 12.64, 14.71], [-3.15, 8.22, 15.15], [-1.05, 10.08, 15.81], [-3.12, 11.98, 16.48], [-1.08, 7.54, 17.2], [-3.12, 9.44, 17.8], [-1.05, 11.37, 18.42], [-3.12, 6.85, 19.13], [-1.05, 8.79, 19.76], [-3.1, 10.72, 20.39], [-1.05, 12.67, 21.04], [-3.1, 8.14, 21.72], [-1.04, 10.08, 22.35], [-3.09, 11.99, 22.97], [-1.03, 7.5, 23.64], [-3.09, 9.41, 24.33], [1.04, 2.91, 2.42], [3.09, 1.0, 3.12], [1.04, 5.48, 3.77], [3.1, 3.56, 4.41], [1.05, 1.61, 5.04], [3.1, 6.15, 5.7], [1.05, 4.19, 6.35], [3.11, 2.24, 7.0], [1.05, 0.3, 7.63], [3.11, 4.84, 8.26], [1.05, 2.88, 8.94], [3.11, 0.91, 9.55], [1.12, 5.41, 10.36], [3.25, 3.45, 10.73], [1.01, 1.57, 11.53], [3.33, 6.21, 12.06], [3.01, 2.37, 13.33], [0.69, 4.37, 13.83], [3.0, 6.15, 14.7], [0.98, 1.66, 15.21], [3.01, 3.6, 15.86], [0.94, 5.53, 16.53], [3.03, 1.03, 17.19], [0.96, 2.95, 17.8], [3.04, 4.89, 18.44], [0.99, 0.35, 19.1], [3.04, 2.3, 19.76], [0.99, 4.23, 20.39], [3.06, 6.18, 21.03], [1.0, 1.64, 21.71], [3.06, 3.58, 22.34], [1.01, 5.5, 22.97], [3.07, 1.01, 23.64], [1.02, 2.92, 24.33], [1.03, 9.4, 2.42], [3.08, 7.49, 3.11], [1.04, 11.97, 3.78], [3.09, 10.05, 4.4], [1.04, 8.09, 5.04], [3.1, 12.63, 5.72], [1.05, 10.68, 6.35], [3.09, 8.74, 6.99], [1.06, 6.77, 7.68], [3.09, 11.32, 8.31], [1.04, 9.38, 8.95], [3.11, 7.48, 9.57], [1.02, 11.94, 10.25], [3.08, 10.06, 10.93], [1.06, 8.1, 11.57], [3.08, 12.62, 12.05], [3.09, 8.76, 13.37], [1.03, 10.86, 13.38], [3.05, 12.73, 14.68], [1.01, 8.16, 15.19], [3.06, 10.12, 15.79], [1.01, 12.0, 16.5], [3.04, 7.5, 17.16], [1.0, 9.43, 17.79], [3.03, 11.38, 18.45], [0.99, 6.84, 19.11], [3.05, 8.78, 19.75], [1.0, 10.72, 20.39], [3.05, 12.68, 21.04], [1.01, 8.13, 21.71], [3.06, 10.07, 22.34], [1.01, 11.99, 22.97], [3.07, 7.5, 23.64], [1.02, 9.41, 24.33], [5.14, 9.4, 2.42], [7.19, 7.49, 3.11], [5.14, 11.97, 3.78], [7.2, 10.05, 4.39], [5.14, 8.11, 5.03], [7.21, 12.62, 5.72], [5.16, 10.68, 6.35], [7.21, 8.75, 6.98], [5.16, 6.81, 7.61], [7.25, 11.33, 8.35], [5.16, 9.4, 8.92], [7.2, 7.47, 9.56], [5.16, 11.93, 10.27], [7.2, 10.05, 10.94], [5.16, 8.18, 11.52], [7.2, 12.59, 12.09], [7.14, 8.67, 13.37], [5.13, 10.86, 13.39], [7.03, 12.73, 14.76], [5.08, 8.1, 15.19], [7.06, 10.1, 15.82], [5.05, 12.03, 16.55], [7.14, 7.5, 17.17], [5.08, 9.42, 17.8], [7.12, 11.38, 18.45], [5.1, 6.82, 19.1], [7.14, 8.78, 19.75], [5.1, 10.72, 20.4], [7.16, 12.67, 21.04], [5.11, 8.12, 21.7], [7.16, 10.07, 22.34], [5.12, 12.0, 22.97], [7.17, 7.5, 23.64], [5.12, 9.41, 24.33], [2.26, 4.38, 12.4]]}, "run_times": ["search for forms and paths on the learned potential PET-MAD, 15 runs (108 to 161 atoms): 1 to 463 s each on 8 vCPUs (AMD EPYC, AMD EPYC 9755, Intel Xeon).", "search for forms and paths on the learned potential PET-MAD, 2 runs (160 to 161 atoms): 25 to 2,842 s each on 16 vCPUs (AMD EPYC 9755).", "force constants on the learned potential PET-MAD, from which DFT's optimiser starts, 9 runs (160 to 161 atoms): 46 to 283 s each on 8 vCPUs (AMD EPYC 9755).", "r²SCAN relaxations of forms, paths and saddles in the DFT code, 11 runs (160 to 161 atoms): 12 to 115 s each on one H100.", "r²SCAN single point, with a search for lower electronic states, in the DFT code, 13 runs (108 to 161 atoms): 42 to 76 s each on one H100.", "PBEsol stresses of the perfect crystal, for its lattice, in the DFT code (1 atoms): 7 s on 16 vCPUs (AMD EPYC).", "PBEsol single point, with a search for lower electronic states, in the DFT code, 9 runs (108 to 161 atoms): 22 to 34 s each on one H100.", "RPBE stresses of the perfect crystal, for its lattice, in the DFT code (1 atoms): 5 s on 16 vCPUs (AMD EPYC).", "RPBE single point, with a search for lower electronic states, in the DFT code, 7 runs (108 to 161 atoms): 16 to 42 s each on one H100.", "r²SCAN single point, with a search for lower electronic states, in the DFT code (160 atoms): 531 s on 32 vCPUs (AMD EPYC).", "RPBE single point, with a search for lower electronic states, in the DFT code, 2 runs (108 to 160 atoms): 16 to 31 s each on one H200.", "r²SCAN relaxations of forms, paths and saddles in the DFT code, 4 runs (108 to 109 atoms): 230 to 761 s each on 8 vCPUs (AMD EPYC 9755, Intel Xeon).", "r²SCAN single point, with a search for lower electronic states, in the DFT code (108 atoms): 172 s on 16 vCPUs (AMD EPYC)."]}